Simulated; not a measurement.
{"formula": "KGe5Br11", "space_group": "C2/m", "property": "relaxed structure and formation energy", "method": {"name": "r²SCAN+rVV10", "program": "dft"}, "notes": ["A learned potential took the relaxation's first steps, and DFT finished it. No distortion of lower symmetry was looked for, except any that an order of spins or orbitals brings, so the crystal may be unstable against one.", "The hull is built from a list of measured and predicted phases of these elements, in the same method. Most of those were relaxed by a learned potential and then loosely by DFT, which in a few left the potential's cell as it was.", "A label such as Ge1 counts that element's sites, in the structure's order.", "The formation energy is relative to bcc K, diamond Ge and solid Br₂.", "Our list of phases has no other structure of this formula, so none was compared.", "The gap of a halide in r²SCAN+rVV10 is typically 25 to 35% too narrow, by our tests."], "structure": {"cell": {"a": 9.734, "b": 14.373, "c": 8.2, "beta": 108.81}, "sites": [["K", "2a", 0, 0, 0], ["Ge", "2b", 0, 0.5, 0], ["Ge", "8j", 0.2174, 0.1509, 0.6639], ["Br", "2c", 0, 0, 0.5], ["Br", "4i", 0.3907, 0, 0.6392], ["Br", "8j", 0.082, 0.2256, 0.3], ["Br", "8j", 0.2146, 0.3726, 0.0033]], "relaxed_in": "r²SCAN+rVV10", "before_relaxation": {"source": "a calculated one from the Alexandria database", "space_group": "C2/m", "cell": {"a": 9.44, "b": 14.804, "c": 8.963, "beta": 108.38}, "sites": [["K", "2a", 0, 0, 0], ["Ge", "2b", 0, 0.5, 0], ["Ge", "8j", 0.2193, 0.1476, 0.6556], ["Br", "2c", 0, 0, 0.5], ["Br", "4i", 0.4157, 0, 0.6649], ["Br", "8j", 0.0812, 0.2235, 0.3177], ["Br", "8j", 0.2236, 0.37, 0.0362]]}}, "values": {"formation_energy_eV_per_atom": -0.657, "energy_above_hull_meV_per_atom": 82, "cohesive_energy_eV_per_atom": 2.86, "band_gap_eV": 2.3, "gap_is_direct": false, "least_direct_gap_eV": 2.34, "density_g_per_cm3": 3.92, "volume_Å3_per_atom": 31.94, "magnetic_order": "none", "dimensions_of_bonding": 3, "is_polar": false, "nearest_neighbours_Å": {"Ge–Br": 2.58, "K–Br": 3.34}, "neighbours": {"K": "10 Br (4 at 3.34, 4 at 3.99 and 2 at 4.10 Å)", "Ge1": "6 Br (4 at 2.77 and 2 at 2.80 Å) [GeBr₆ octahedron, angles 83 to 97°]", "Ge2": "6 Br at 2.58 to 3.21 Å", "Br1": "4 Ge at 3.03 Å and 2 K at 4.10 Å", "Br2": "3 Ge (2 at 2.79 and 1 at 2.80 Å)", "Br3": "3 Ge (1 at 2.58, 1 at 3.04 and 1 at 3.21 Å) and 1 K at 3.99 Å", "Br4": "2 Ge at 2.61 and 2.77 Å (92° apart) and 1 K at 3.34 Å"}, "shortest_distances_of_other_pairs_Å": {"Ge–Ge": 3.87}, "lowest_mixture_of_other_formulas": [{"formula": "GeBr2", "space_group": "P2_1/c", "share_of_atoms": 0.706, "formation_energy_eV_per_atom": -0.563, "structure_is_from": "the Materials Project"}, {"formula": "KGeBr3", "space_group": "P2_1/m", "share_of_atoms": 0.294, "formation_energy_eV_per_atom": -1.161, "structure_is_from": "the Materials Project"}], "energy_above_that_mixture_meV_per_atom": 82}, "notes_on_the_results": {"notes": ["Through its 6 Br, Ge1 shares edges with 4 Ge. Through its 6 Br, Ge2 shares a face with 1 Ge, edges with 3 Ge, and corners with 3 Ge (Ge–Br–Ge 153 to 180°). That count leaves out K.", "The crystal's strongest bonds, judged by their lengths, formed layers before its relaxation, and now form a three-dimensional network. A bond that joins them, K–Br, has shortened from 4.27 to 3.99 Å.", "No moments survive from a start with parallel spins.", "The band gap is indirect, from a point near k = (0.12, 1, 0.21) to the zone-boundary point k = (0, 0, 0.5). The least direct gap lies at the zone-boundary point k = (0, 1, 0.5). Here k is in the reciprocal axes of the conventional cell."], "on_the_method": {"known_error": "On compounds with a large volume per atom in our tests, it missed measured formation enthalpies by 0.06 eV per atom and volumes by 1.7% on average. Its competing phases and elements may have used any of our builds. Put on one zero, their energies agreed within 0.13 meV per atom in nine of ten, but about one magnetic run in fifty ended in another state."}}, "run_times": {"relaxation_and_ground_state": ["The learned potential PET-MAD, first guess at the structure, which DFT may not use (17 atoms): 11 s on 4 vCPUs (Intel Xeon).", "r²SCAN+rVV10 single point (17 atoms, 3×3×3 k-mesh, spin-polarised): 13 s on 16 vCPUs (Intel Xeon).", "r²SCAN+rVV10 relaxation, 3 runs (17 atoms): from 8 s (3×3×3 k-mesh, 2 steps) to 22 s (3×3×3 k-mesh, 10 steps) on 16 vCPUs (Intel Xeon), summing to 43 s.", "r²SCAN+rVV10 single point with band energies, 2 runs (17 atoms, 3×3×3 k-mesh): 5 s (bands at 11 k-points) and 22 s (bands at 50 k-points) on 16 vCPUs.", "Together these used 23 vCPU-minutes."]}}